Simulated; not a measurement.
{"formula": "C4H4N6O5", "space_group": "P2_1/c", "property": "electric field gradients and quadrupole couplings", "method": {"name": "r²SCAN+rVV10", "program": "dft", "known_error": "In our tests on 74 crystals, 83 quadrupole couplings of various elements lay typically 10% from the measured ones, and within 25% four times in five, though small ones can be far off."}, "notes": ["The gradients are for atoms at rest. Vzz is the tensor's principal value of largest size. A coupling is the size of eQVzz/h, for the isotope's tabulated quadrupole moment Q (Stone, IAEA, INDC(NDS)-0833, 2021). A site's number counts its element's sites in the structure's order.", "Our tests had no ²H, and no ¹⁴N in a molecule. Where water or a CH₃, NH₃ or NH₄ group turns, a measured coupling is an average, and can be far smaller."], "caution": "Some of these results are doubtful; see the notes after them.", "structure": {"cell": {"a": 5.67, "b": 15.347, "c": 9.136, "beta": 116.95}, "sites": [["C", "4e", 0.0285, 0.115, 0.1933], ["C", "4e", 0.1022, 0.6415, 0.6308], ["C", "4e", 0.1985, 0.0802, 0.1311], ["C", "4e", 0.2476, 0.6741, 0.5508], ["H", "4e", 0.0204, 0.6249, 0.8202], ["H", "4e", 0.3166, 0.6822, 0.8657], ["H", "4e", 0.4859, 0.0188, 0.3269], ["H", "4e", 0.5126, 0.0159, 0.1409], ["O", "4e", 0.0687, 0.6323, 0.0895], ["O", "4e", 0.2632, 0.0642, 0.9005], ["O", "4e", 0.2644, 0.0504, 0.4445], ["O", "4e", 0.399, 0.2142, 0.7075], ["O", "4e", 0.4234, 0.234, 0.4341], ["N", "4e", 0.0769, 0.0988, 0.3606], ["N", "4e", 0.1223, 0.0957, 0.9676], ["N", "4e", 0.1539, 0.6491, 0.7855], ["N", "4e", 0.1814, 0.6612, 0.3957], ["N", "4e", 0.4157, 0.0336, 0.2067], ["N", "4e", 0.4903, 0.7214, 0.6425]], "relaxed_in": "r²SCAN+rVV10", "starting_structure": "a measured one from the Crystallography Open Database"}, "values": {"sites": {"C1": {"Vzz_1e21_V_per_m2": 2.06, "asymmetry": 0.53}, "C2": {"Vzz_1e21_V_per_m2": -1.93, "asymmetry": 0.43}, "C3": {"Vzz_1e21_V_per_m2": -1.83, "asymmetry": 0.37}, "C4": {"Vzz_1e21_V_per_m2": 2.06, "asymmetry": 0.51}, "H1": {"Vzz_1e21_V_per_m2": 3.45, "asymmetry": 0.13, "isotope": "2H", "quadrupole_coupling_size_MHz": 0.238, "highest_NQR_line_MHz": 0.186}, "H2": {"Vzz_1e21_V_per_m2": 3.18, "asymmetry": 0.16, "isotope": "2H", "quadrupole_coupling_size_MHz": 0.22, "highest_NQR_line_MHz": 0.173}, "H3": {"Vzz_1e21_V_per_m2": 3.49, "asymmetry": 0.13, "isotope": "2H", "quadrupole_coupling_size_MHz": 0.241, "highest_NQR_line_MHz": 0.189}, "H4": {"Vzz_1e21_V_per_m2": 3.22, "asymmetry": 0.15, "isotope": "2H", "quadrupole_coupling_size_MHz": 0.222, "highest_NQR_line_MHz": 0.175}, "O1": {"Vzz_1e21_V_per_m2": -21.6, "asymmetry": 0.73, "isotope": "17O", "quadrupole_coupling_size_MHz": 13.3, "highest_NQR_line_MHz": 3.69}, "O2": {"Vzz_1e21_V_per_m2": 26.3, "asymmetry": 0.34, "isotope": "17O", "quadrupole_coupling_size_MHz": 16.3, "highest_NQR_line_MHz": 4.77}, "O3": {"Vzz_1e21_V_per_m2": -21.3, "asymmetry": 0.81, "isotope": "17O", "quadrupole_coupling_size_MHz": 13.2, "highest_NQR_line_MHz": 3.6}, "O4": {"Vzz_1e21_V_per_m2": -21.9, "asymmetry": 0.69, "isotope": "17O", "quadrupole_coupling_size_MHz": 13.5, "highest_NQR_line_MHz": 3.77}, "O5": {"Vzz_1e21_V_per_m2": -20.9, "asymmetry": 0.79, "isotope": "17O", "quadrupole_coupling_size_MHz": 12.9, "highest_NQR_line_MHz": 3.54}, "N1": {"Vzz_1e21_V_per_m2": -1.86, "asymmetry": 0.61, "Vzz_axis": "at 62° to its shortest bond (to O)", "isotope": "14N", "quadrupole_coupling_size_MHz": 0.92, "highest_NQR_line_MHz": 0.831}, "N2": {"Vzz_1e21_V_per_m2": -6.47, "asymmetry": 0.57, "Vzz_axis": "at 90° to its shortest bond (to O)", "isotope": "14N", "quadrupole_coupling_size_MHz": 3.2, "highest_NQR_line_MHz": 2.86}, "N3": {"Vzz_1e21_V_per_m2": -5.77, "asymmetry": 0.65, "Vzz_axis": "at 89° to the line to its nearest atom, an H", "isotope": "14N", "quadrupole_coupling_size_MHz": 2.85, "highest_NQR_line_MHz": 2.6}, "N4": {"Vzz_1e21_V_per_m2": -10.1, "asymmetry": 0.29, "Vzz_axis": "at 59° to its shortest bond (to C)", "isotope": "14N", "quadrupole_coupling_size_MHz": 4.99, "highest_NQR_line_MHz": 4.1}, "N5": {"Vzz_1e21_V_per_m2": -5.85, "asymmetry": 0.64, "Vzz_axis": "at 90° to the line to its nearest atom, an H", "isotope": "14N", "quadrupole_coupling_size_MHz": 2.89, "highest_NQR_line_MHz": 2.63}, "N6": {"Vzz_1e21_V_per_m2": -1.95, "asymmetry": 0.37, "Vzz_axis": "at 59° to its shortest bond (to O)", "isotope": "14N", "quadrupole_coupling_size_MHz": 0.965, "highest_NQR_line_MHz": 0.812}}}, "ground_state": {"method": "r²SCAN+rVV10", "program": "dft", "energy_above_hull_meV_per_atom": 535, "magnetic_order": "none"}, "notes_on_the_results": {"notes": ["By Löwdin's projections, N2's p orbital along the axis of Vzz holds 1.42 electrons, and the two across it 1.10 each on average; N4's p orbital along the axis of Vzz holds 1.59 electrons, and the two across it 1.12 each on average; N5's p orbital along the axis of Vzz holds 1.59 electrons, and the two across it 1.30 each on average. These counts move charge from anions to cations, so they compare only between sites with like neighbours, and to about 0.03 electron. In our tests such counts followed large changes of a gradient, but not always those of about 10%.", "Where the asymmetry is near 1, Vzz's sign and axis say little.", "The remaining notes are on the crystal's structure and ground state.", "Its volume ends 5% smaller than in the measured structure from which it began. The calculation leaves out thermal and zero-point expansion.", "In our tests on crystals of molecules, so narrow a gap in r²SCAN+rVV10 was typically 25 to 40% narrower than HSE06's, which may itself be too narrow."]}, "run_times": {"this_property": ["r²SCAN+rVV10 single point with electric field gradients (76 atoms, 60 k-points): 59 s on 16 vCPUs (Intel Xeon).", "r²SCAN+rVV10 single point (76 atoms, 60 k-points): 78 s on 16 vCPUs (Intel Xeon).", "Together these used 37 vCPU-minutes."]}}